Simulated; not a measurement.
{"formula": "Ba2YMoO6", "space_group": "P-1", "property": "vacancy", "of": {"defect": "Mo vacancy", "charge": 0}, "method": {"name": "r²SCAN+U (U = 2.7 eV on Mo) supercell, relaxed in a fixed cell", "program": "dft", "known_error": ""}, "notes": ["Only the neutral defect was calculated, though in a crystal with a gap a charged one may cost less.", "The remaining notes are on the crystal's structure and ground state.", "The crystal's structure is within 0.1 Å of space group C2/m.", "The gap in r²SCAN+U may be too narrow, but a U on Mo or W can also open a gap in a crystal that is really a metal.", "r²SCAN+U can choose the wrong magnetic order, or give one to a crystal that really has none.", "A U can give moments to a compound with one d electron that really has none, as it does the metal SrVO₃, and VO₂, whose ions really pair.", "With a U, an order of the d orbitals can distort a crystal far more than it really does."], "caution": "The crystal's structure or ground state is in some doubt; see the notes after the results.", "structure": {"cell": {"a": 5.915, "b": 5.927, "c": 5.932, "alpha": 119.29, "beta": 119.25, "gamma": 91.13}, "sites": [["Ba", "2i", 0.249, 0.7485, 0.4977], ["Y", "1a", 0, 0, 0], ["Mo", "1e", 0.5, 0.5, 0], ["O", "2i", 0.2407, 0.7157, 0.9993], ["O", "2i", 0.2648, 0.2647, 0.5247], ["O", "2i", 0.2897, 0.2469, 0.9955]], "relaxed_in": "r²SCAN+U (U = 2.7 eV on Mo)", "starting_structure": "a calculated one from the Materials Cloud three-dimensional crystals database, as copied in the data set Massive Atomic Diversity"}, "values": {"formation_energy_with_its_atom_put_in_its_element_eV": null, "element_as": null, "change_of_net_moment_muB": null}, "ground_state": {"method": "r²SCAN+U", "program": "dft", "energy_above_hull_meV_per_atom": 0, "magnetic_order": "antiferromagnetic"}, "notes_on_the_results": {"notes": ["Its energy isn't settled. One Ba lies 7.0 Å away, about as far as the supercell reaches, yet its bond to one O, which is 6.3 Å from the defect, goes from 2.94 to 3.23 Å. So the distortion may be that of the defect and its copies together, and a lone one's may differ. In a supercell of 80 atoms that repeats every 10.4 Å, the calculation gave 7.37 eV for the vacancy, against Mo's fitted energy. The vacancy is set against the supercell relaxed without it, which lies 0.03 eV above the undistorted crystal. A lone vacancy's energy in this crystal may be very different, so nothing here counts as a value. A learned potential (PET-OMat) gave DFT its first guess. Five further starting structures for DFT had a new bond or two between the vacancy's anions, or one anion moved into the empty site. Those gave no clearly lower form.", "The remaining notes are on the crystal's structure and ground state.", "The crystal's relaxation began in space group Fm-3m with 10 atoms in the primitive cell, and didn't keep that symmetry.", "Against the structure on which the magnetic orders were first compared, the lowest one's relaxation strains the crystal by up to 1.5% and shifts atoms by up to 0.20 Å."]}, "run_times": {"this_property": ["The learned potential PET-OMat, relaxations of a supercell with a vacancy (79 atoms, 1 defect position): 48 s on 16 vCPUs (Intel Xeon).", "r²SCAN+U relaxation in a fixed cell, 13 runs (8 k-points, spin-polarised): from 8.4 min (79 atoms, 15 steps) to 33 min (79 atoms, 40 steps) on 16 vCPUs (Intel Xeon), summing to 3.7 h.", "r²SCAN+U single point, 5 runs (spin-polarised): from 39 s (40 atoms, 16 k-points) to 24 min (80 atoms, 48 k-points) on 16 vCPUs (Intel Xeon), summing to 53 min.", "Together these used 74 vCPU-hours.", "Its runs, timed or not, include those on the perfect crystal, but not any shared ones behind its element's energy."]}}